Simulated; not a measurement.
{"formula": "TaNi4", "space_group": "I4/m", "property": "magnetic ground state among collinear orders", "method": {"name": "r²SCAN", "program": "dft", "known_error": "On metals of V to Ni other than oxides and halides in our tests, it told rightly whether a magnet has a net moment or is an antiferromagnet in 82 of 96, made strong magnets' net moments 14% too large on average, and gave moments to 13 of 22 that have no magnetic order. Its competing phases and elements may have used any of our builds. Put on one zero, their energies agreed within 0.13 meV per atom in nine of ten, but about one magnetic run in fifty ended in another state."}, "notes": ["The moments are spins alone, and a site's is that within a sphere whose radius is about 0.4 of its atom's shortest bond.", "The values with spin–orbit coupling rest on a further run, with no atom moved and the spins started along c. All the others leave it out."], "caution": "Some of these results are doubtful; see the notes after them.", "structure": {"cell": {"a": 5.748, "c": 3.549}, "sites": [["Ta", "2a", 0, 0, 0], ["Ni", "8h", 0.1933, 0.4043, 0]], "relaxed_in": "r²SCAN", "starting_structure": "a calculated one from the Alexandria database"}, "values": {"magnetic_order": "ferromagnetic", "kind_of_order_is_decided_in_this_method": false, "net_moment_μB_per_formula_unit": 0.34, "magnetisation_T": 0.067, "site_moments_μB": {"Ni": 0.09}, "spin_polarisation_at_fermi_level_percent": -23, "with_spin_orbit": {"net_spin_moment_μB_per_formula_unit": 0.0}, "without_it_on_the_same_k_points": {"net_spin_moment_μB_per_formula_unit": 0.22}, "list_of_orders": [{"order": "parallel spins", "energy_meV_per_magnetic_atom": 0}, {"order": "no moments", "energy_meV_per_magnetic_atom": 0.6}]}, "ground_state": {"method": "r²SCAN", "program": "dft", "energy_above_hull_meV_per_atom": 55}, "notes_on_the_results": {"notes": ["By their coarse meshes of k-points, the list's energies can be several meV off.", "The polarisation is averaged over about 0.1 eV, and is negative since it favours the minority spin.", "The magnetic order is undecided, since the lowest states are too close to rank with confidence. One of them has no moments, and the values are for another. DFT often gives a metal weak moments that the real one lacks, so this one's may not be real.", "This is the lowest state found from eight collinear starts. The list's distances and energies, per Ni, are from rougher runs with fewer k-points, on the structure relaxed from parallel spins. With the full k-points, and relaxed only where that promised a gain, the best other state lies 0.2 meV per Ni higher.", "Its states at the Fermi level have no value with spin–orbit coupling, since the ground state and the further runs with it and without it don't all have the same net moment, which may or may not be the coupling's doing.", "The moments vanish in a run with spin–orbit coupling, so the magnetic order that is given may exist only without it."]}}